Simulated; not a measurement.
{"formula": "Li2MoOF5", "space_group": "Cm", "property": "Bader charges", "method": {"name": "r²SCAN+U (U = 2.7 eV on Mo), with Bader's analysis of the density", "program": "our DFT code", "known_error": "In our tests on over 100 crystals, our DFT code's and VASP's mean charges of an element differed by 0.01 e in the median, and by about 0.3 e at most, in perchlorates, where our DFT code's match a calculation with all the electrons."}, "notes": ["A Bader charge is not an oxidation state: in a salt it's usually smaller, and in an alloy it also counts how the atoms share the space.", "Our own script averages the atoms' charges, and gives any maximum of the density on a bond between two like atoms of a non-metal or metalloid to those atoms.", "The remaining notes are on the crystal's structure and ground state.", "The gap in r²SCAN+U may be too narrow, but a U on Mo or W can also open a gap in a crystal that is really a metal.", "r²SCAN+U can choose the wrong magnetic order, or give one to a crystal that really has none.", "A U can give moments to a compound with one d electron that really has none, as it does the metal SrVO₃, and VO₂, whose ions really pair."], "caution": "The crystal's structure or ground state is in some doubt; see the notes after the results.", "values": {"mean_charges_e": {"Li": 0.92, "Mo": 2.84, "O": -0.89, "F": -0.76}, "mean_basin_volumes_Å3": {"Li": 2.9, "Mo": 9.4, "O": 13.8, "F": 13.2}}, "structure": {"cell": {"a": 4.891, "b": 8.585, "c": 4.523, "beta": 90.1}, "sites": [["Li", "4b", 0, 0.1653, 0], ["Mo", "2a", 0.4862, 0, 0.5045], ["O", "2a", 0.2079, 0, 0.7239], ["F", "2a", 0.8247, 0, 0.2364], ["F", "4b", 0.1843, 0.3376, 0.7274], ["F", "4b", 0.3534, 0.1602, 0.2234]], "relaxed_in": "r²SCAN+U (U = 2.7 eV on Mo)", "starting_structure": "a guess, made by putting other elements into another crystal's structure, and relaxing or resizing it with learned potentials"}, "ground_state": {"method": "r²SCAN+U", "program": "our DFT code", "energy_above_hull_meV_per_atom": 0, "magnetic_order": "ferromagnetic", "kind_of_order_is_decided_in_this_method": false}, "notes_on_the_results": {"notes": ["The remaining notes are on the crystal's structure and ground state.", "The magnetic order is undecided, since the lowest states are too close to rank with confidence.", "The gap depends on the order: in r²SCAN+U and on the same k-points, another state, with opposed spins and no net moment, has a gap that is 0.07 eV wider."]}, "run_times": {"this_property": ["Our DFT code, r²SCAN+U single point with Bader charges (9 atoms, 448 k-points, spin-polarised): 24 s on 16 vCPUs (Intel Xeon)."]}}